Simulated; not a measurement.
{"formula": "LiBC2O4F2·2H2O", "space_group": "P2_1/c", "property": "band gap under pressure", "method": {"name": "r²SCAN+rVV10, from cells of slightly less and more volume with the shape and atoms relaxed, at 0 K", "program": "dft", "known_error": "In our tests of r²SCAN on nine mostly stiff crystals without moments, the gap's dE/d ln V was on average 1.0 eV from the measured one and its dE/dP 7 meV per GPa, though a soft crystal's error per GPa can be many times that."}, "notes": ["Its molecules, chains or layers are only weakly bound to one another, so the modulus, and any slope per GPa, is rough.", "The remaining notes are on the crystal's structure and ground state.", "The gap in r²SCAN+rVV10 is typically 20 to 30% too narrow, by our tests."], "values": {"gap_slope_with_pressure_meV_per_GPa": -62.8, "gap_slope_with_log_volume_eV": 1.25, "least_direct_gap_slope_with_log_volume_eV": 1.25, "hydrostatic_bulk_modulus_GPa": 19.9}, "structure": {"cell": {"a": 9.473, "b": 12.531, "c": 5.291, "beta": 106.06}, "sites": [["Li", "4e", 0.2028, 0.2488, 0.472], ["H", "4e", 0.0993, 0.0932, 0.184], ["H", "4e", 0.2649, 0.0725, 0.2174], ["H", "4e", 0.3396, 0.0951, 0.7714], ["H", "4e", 0.4406, 0.1945, 0.8485], ["B", "4e", 0.3326, 0.6181, 0.9694], ["C", "4e", 0.0904, 0.6576, 0.9351], ["C", "4e", 0.1475, 0.5778, 0.1614], ["O", "4e", 0.0335, 0.1923, 0.6344], ["O", "4e", 0.079, 0.5434, 0.3055], ["O", "4e", 0.1969, 0.679, 0.8303], ["O", "4e", 0.1944, 0.1285, 0.2152], ["O", "4e", 0.2828, 0.5522, 0.1671], ["O", "4e", 0.3392, 0.1719, 0.7933], ["F", "4e", 0.3772, 0.5537, 0.7948], ["F", "4e", 0.4424, 0.686, 0.0995]], "relaxed_in": "r²SCAN+rVV10", "starting_structure": "a calculated one from the Materials Project"}, "ground_state": {"method": "r²SCAN+rVV10", "program": "dft", "energy_above_hull_meV_per_atom": 56, "band_gap_eV": 3.76, "magnetic_order": "none"}, "notes_on_the_results": {"notes": ["With 2% less and more volume (steps of 0.02 in ln V), and the shape and atoms relaxed, the pressure changes by +0.42 and −0.37 GPa, which is a bulk modulus of 19.9 GPa. Each 1% of volume changes a by 0.23%, b by 0.24% and c by 0.51%, and the angles too.", "The r²SCAN+rVV10 gap changes by −25 meV when squeezed and by +25 meV when stretched, so dE/d ln V is 1.25 eV and dE/dP is −62.8 meV per GPa.", "The gap stays direct, so the least direct gap has nearly the same slope."]}, "run_times": {"this_property": ["r²SCAN+rVV10 relaxation in a fixed cell, 9 runs (64 atoms, 60 k-points): from 16 s (1 step) to 89 s (8 steps) on 16 vCPUs, summing to 7.6 min.", "r²SCAN+rVV10 single point with band energies, 3 runs (64 atoms, 16 k-points, bands at 34 k-points): 18 to 40 s each on 16 vCPUs, summing to 91 s.", "Together these used 2.4 vCPU-hours."]}}